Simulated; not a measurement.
{"formula": "BaIn2As2", "space_group": "P2/m", "property": "orbital make-up of the electronic states", "method": {"name": "r²SCAN+rVV10, with Löwdin's projections of the states", "program": "our DFT code", "known_error": "In our tests on 61 crystals, our DFT code and VASP agreed within 0.05 eV on a centre and 1 point on a share nine times in ten, but another choice of orbitals often changes a share by 10 to 60% of itself, and typically moves a centre by 0.1 eV, or by 0.3 for an early metal's d and 0.7 for a metal's p."}, "notes": ["Our DFT code projects the states on free atoms' orbitals, made orthogonal by Löwdin's method, and our own script averages over energy, so counts and shares are approximate.", "A shell's centre is the mean energy of the middle 80% of its filled states, over all its element's atoms, and its marks are the means around their 10% and 90% points. Its count includes its share of the bonds, so a formally empty shell has one too.", "Energies are from the valence-band top, and states are counted down to −17 eV. A shell may have gaps between its marks, so its centre is a mean and needn't be a level. Weight in a distant band can pull a mark far out, and the centre too.", "The shares of the highest filled and the lowest empty state are means over any states that are degenerate with them. Those within 0.3 eV can differ, since a flatter band nearby can outweigh that state.", "The rest of the states lies in shells that aren't named, such as most elements' outer s, or in no orbital, as between the atoms. Most metals' empty p shells aren't projected on, so their neighbours' counts and shares take in part of that weight.", "The empty d shell of Ba is projected on for the shares, and not for the counts.", "The d shell of Ba is wide enough to take in part of the neighbours' states, so its weight in the filled states can be too high.", "These states are calculated without spin–orbit coupling, which would split Ba 5p and In 5p."], "caution": "The crystal's structure or ground state is in some doubt; see the notes after the results.", "values": {"filled_shells": {"Ba 5p": {"electrons_per_atom": 6.0, "centre_eV": -13.81, "lower_mark_eV": -14.1, "upper_mark_eV": -12.7}, "In 5s": {"electrons_per_atom": 1.1, "centre_eV": -5.76, "lower_mark_eV": -9.9, "upper_mark_eV": -2.7}, "In 5p": {"electrons_per_atom": 1.8, "centre_eV": null, "lower_mark_eV": null, "upper_mark_eV": -1.1}, "As 4s": {"electrons_per_atom": 1.6, "centre_eV": -10.61, "lower_mark_eV": -12.4, "upper_mark_eV": -7.3}, "As 4p": {"electrons_per_atom": 4.1, "centre_eV": -2.55, "lower_mark_eV": -5.5, "upper_mark_eV": -1.1}}, "shares_within_0.3_eV_of_the_valence_band_top_percent": {"As 4p": 62, "In 5p": 21, "In 5s": 6, "Ba 5d": 5, "As 4s": 1, "the rest": 5}, "shares_within_0.3_eV_of_the_conduction_band_bottom_percent": {"In 5s": 24, "As 4s": 22, "In 5p": 18, "As 4p": 14, "Ba 5d": 8, "the rest": 14}, "shares_of_the_highest_filled_state_percent": {"As 4p": 63, "In 5p": 26, "In 5s": 5, "As 4s": 1, "Ba 5d": 1, "the rest": 5}, "shares_of_the_lowest_empty_state_percent": {"As 4s": 27, "In 5s": 25, "In 5p": 18, "As 4p": 8, "Ba 5d": 4, "the rest": 17}}, "structure": {"cell": {"a": 10.304, "b": 4.31, "c": 13.369, "beta": 95.61}, "sites": [["Ba", "1a", 0, 0, 0], ["Ba", "1g", 0.5, 0, 0.5], ["Ba", "2n", 0.1855, 0.5, 0.2859], ["In", "2m", 0.1157, 0, 0.569], ["In", "2m", 0.3936, 0, 0.0582], ["In", "2n", 0.2023, 0.5, 0.833], ["In", "2n", 0.4125, 0.5, 0.7231], ["As", "2m", 0.0558, 0, 0.7639], ["As", "2m", 0.4274, 0, 0.2611], ["As", "2n", 0.2333, 0.5, 0.0347], ["As", "2n", 0.2702, 0.5, 0.5376]], "relaxed_in": "r²SCAN+rVV10", "starting_structure": "a calculated one from the Open Quantum Materials Database"}, "ground_state": {"method": "r²SCAN+rVV10", "program": "our DFT code", "energy_above_hull_meV_per_atom": 0, "magnetic_order": "none"}, "notes_on_the_results": {"notes": ["Part of In 5p lies far down, among the s bands, which pull its lower mark down to −11.0 eV, and can pull its centre too, which comes out at −3.82 eV, so neither is given as a value.", "The highest energy at which Ba 5p holds most of the states is −13.33 eV, and the next band begins 1.50 eV above that.", "The remaining notes are on the crystal's structure and ground state.", "In r²SCAN+rVV10, a gap as narrow as this crystal's is often half the real one, or less."]}, "run_times": {"this_property": ["Our DFT code, r²SCAN+rVV10 single point with density of states, 2 runs (20 atoms, 63 k-points, 390-point k-mesh for the density of states): 77 to 82 s each on 16 vCPUs (AMD EPYC).", "Of these, the runs added for the analysis of the shells (methods run: r²SCAN+rVV10) used 21 vCPU-minutes.", "Of these, the runs added for the analysis of the band edges (methods run: r²SCAN+rVV10) used 22 vCPU-minutes.", "A calculation may also rest on runs that weren't added for it."]}}